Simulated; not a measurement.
{"material": "Fm-3m PrH₂(111) on R-3m As(0001)", "family": "joints between two conductors", "design": {"substrate": "As", "film": "PrH2", "fit": 1}, "method": "One abrupt interface between two stoichiometric slabs in vacuum, at 0 K, with the film strained to the substrate. Indices are on the axes of each space group's standard setting. Each crystal was relaxed beforehand in r²SCAN+rVV10 in VASP. The learned potential PET-MAD ranked its faces and endings, and with D3 chose the arrangement, and but for magnetic metals and some other magnets set the film's thinning and inner displacements and each slab's far face, which DFT holds as they are. r²SCAN+rVV10 in our DFT code (PAW, 480 eV, dipole correction) relaxed up to 6 Å on each side of the interface, and the same atoms of each slab alone, for up to three pairs of endings. The values are those of the pair with the highest work of separation less the cost of its two cuts, which is the potential's less what the bare slabs gain in DFT.", "check_against_measurements": {"summary": "The works were compared with published values for 30 pairs. The 6 pairs of solid elements, whose values rest on estimated surface energies, were 0.27 J/m² off (root mean square), but the 24 of a metal on a carbide, nitride or boride, mostly measured as liquid drops and then raised by 28% (the median by which the solid metals' calculated surface energies exceed their liquids' measured surface tensions), were 1.3 J/m² too high on average, and their differences hardly beat predicting none (1.15 against 1.26 J/m²). The work functions of 41 faces, nearly all of elements, were 0.31 eV off, and 0.11 eV too low on average. Works between other compounds, and the distance, are unchecked. About a fifth of the library was added after this comparison: most of its magnets, ordered alloys and semimetals, every crystal of over 24 atoms, and those with Pr, Nd or a noble gas.", "properties": {"work of separation": {"bar": "missed, with an error in a change of 1.18 J/m², against a bar of 0.45 and 1.44 for predicting no change", "least_change_taken_as_resolved": "1.45 J/m²"}, "contact potential": {"bar": "missed, with an error in a change of 0.41 eV, against a bar of 0.30 and 0.82 for predicting no change", "least_change_taken_as_resolved": "0.45 eV"}}}, "warnings": ["The 4f electrons of Pr are held in the core, as for a trivalent atom, by pslibrary's PAW files with an added f projector that was set by agreement with VASP.", "Nothing tests how far the two crystals would react in time, or whether this interface could be grown. Other faces, endings or oxygen contents can give very different values."], "caution": "Some of these results are doubtful; see the notes after them.", "substrate": {"formula": "As", "space_group": "R-3m", "lattice_lengths_A": [3.765, 3.765, 10.711], "face": "(0001)", "cells_in_the_ending": 1, "outer_planes_before_relaxing": "As, As at 1.3 Å", "bare_work_function_eV": 4.43}, "film": {"formula": "PrH2", "space_group": "Fm-3m", "lattice_lengths_A": [5.542, 5.542, 5.542], "face": "(111)", "cells_in_the_ending": 1, "outer_planes_before_relaxing": "H, Pr at 0.8 Å, H at 1.6 Å", "on_the_relaxed_bare_face": "each element's outermost atom lies at a depth of 0.0 Å for H and 0.9 Å for Pr", "note": "The lattice lengths are the unstrained crystal's, and the bare levels the strained film's.", "bare_work_function_eV": 2.87}, "fit": "12 cells of PrH₂(111) on 13 of As(0001), with [1-21] along [52-70], in 159.6 Å² and 248 atoms; the film is strained by +0.0% and +0.0% in the plane and +0.2% along its normal", "values": {"work_of_separation_J_per_m2": 1.07, "shortest_distance_across_A": 2.77, "contact_potential_eV": -1.56}, "standard_errors": {}, "definitions": {"work_of_separation_J_per_m2": "The energy to part the interface into two relaxed slabs, with the film still strained.", "shortest_distance_across_A": "The shortest distance between an atom of the substrate and one of the film.", "contact_potential_eV": "The film's work function less the substrate's, on the bare faces that join."}, "search": ["the learned potential PET-MAD, with D3's dispersion, relaxed 32 placings, and has a work of separation of 1.37 J/m² for this one", "As ends, before relaxing and in one cell of its face, in As, As at 1.3 Å", "PrH₂ ends, before relaxing and in one cell of its face, in H, Pr at 0.8 Å, H at 1.6 Å", "the potential has no spin, and was given La in place of Pr"], "other_endings": [], "bonding": "shortest distance across 2.77 Å (H–As, the film's atom first); contacts within 1.17 times their covalent radii and 0.7 Å of both atoms' shortest: Pr–As 20.0 per nm² at 2.94–3.46 Å", "structure": {"cell_A": [[-3.765, 13.044, 0.0], [-9.413, -9.783, 0.0], [0.0, 0.0, 40.32]], "symbols": "As As As As As As As As As As As As As As As As As As As As As As As As As As As As As As As As As As As As As As As As As As As As As As As As As As As As As As As As As As As As As As As As As As As As As As As As As As As As As As As As As As As As As As As As As As As As As As As As As As As As As As As As H Pr H H Pr H H Pr H H Pr H H Pr H H Pr H H Pr H H Pr H H Pr H H Pr H H Pr H H Pr H H Pr H H Pr H H Pr H H Pr H H Pr H H Pr H H Pr H H Pr H H Pr H H Pr H H Pr H H Pr H H Pr H H Pr H H Pr H H Pr H H Pr H H Pr H H Pr H H Pr H H Pr H H Pr H H Pr H H Pr H H Pr H H Pr H H Pr H H Pr H H Pr H H Pr H H Pr H H Pr H H Pr H H Pr H H Pr H H Pr H", "substrate_atoms": 104, "positions_from_the_learned_potential_A": [[-7.53, 6.52, 7.32], [-5.64, -5.43, 8.61], [-7.53, -4.35, 10.91], [-7.53, 6.52, 12.19], [-5.65, -5.43, 14.48], [-7.52, -4.34, 15.79], [-7.54, 6.57, 17.87], [-5.62, -5.67, 19.26], [-5.64, -3.26, 7.32], [-7.53, -2.17, 8.61], [-9.41, -1.09, 10.91], [-5.65, -3.26, 12.19], [-7.53, -2.17, 14.48], [-9.39, -1.08, 15.75], [-5.36, -3.36, 18.59], [-7.28, -2.4, 19.68], [-7.53, 0.0, 7.32], [-9.41, 1.09, 8.61], [-11.3, 2.17, 10.91], [-7.53, 0.0, 12.19], [-9.41, 1.09, 14.48], [-11.3, 2.16, 15.77], [-7.45, -0.08, 18.75], [-9.5, 0.09, 20.11], [-5.64, 9.79, 7.32], [-3.76, -2.17, 8.61], [-5.65, -1.09, 10.91], [-5.65, 9.78, 12.19], [-3.77, -2.17, 14.48], [-5.62, -1.08, 15.76], [-5.69, 10.05, 18.21], [-2.81, -1.45, 19.94], [-3.76, 0.0, 7.32], [-5.64, 1.09, 8.61], [-7.53, 2.17, 10.91], [-3.77, 0.0, 12.19], [-5.65, 1.09, 14.48], [-7.54, 2.17, 15.77], [-2.51, 0.46, 18.48], [-5.79, 1.25, 19.96], [-5.64, 3.26, 7.32], [-7.53, 4.35, 8.61], [-9.41, 5.44, 10.91], [-5.65, 3.26, 12.19], [-7.53, 4.35, 14.48], [-9.42, 5.42, 15.78], [-6.36, 3.41, 18.83], [-8.4, 4.14, 20.03], [-13.17, 3.26, 7.32], [-1.88, 1.09, 8.61], [-3.76, 2.17, 10.91], [-0.0, 0.0, 12.19], [-1.88, 1.09, 14.48], [-3.78, 2.19, 15.77], [-0.12, -0.05, 17.83], [-1.97, 2.03, 20.23], [-1.88, 3.26, 7.32], [-3.76, 4.35, 8.61], [-5.65, 5.44, 10.91], [-1.88, 3.26, 12.19], [-3.77, 4.35, 14.48], [-5.64, 5.41, 15.75], [-1.97, 3.99, 18.9], [-4.93, 4.9, 20.12], [-3.76, 6.52, 7.32], [-5.64, 7.61, 8.61], [-7.53, 8.7, 10.91], [-3.77, 6.52, 12.19], [-5.65, 7.61, 14.48], [-7.54, 8.56, 15.86], [-4.11, 6.39, 18.33], [-5.93, 7.84, 19.25], [-9.41, 3.26, 7.32], [-11.29, 4.35, 8.61], [-9.41, -7.61, 10.91], [-9.41, 3.26, 12.19], [-11.3, 4.35, 14.48], [-9.44, -7.62, 15.79], [-10.02, 2.98, 18.77], [-11.83, 4.48, 19.36], [-7.53, -6.52, 7.32], [-9.41, -5.43, 8.61], [-1.88, 5.44, 10.91], [-7.53, -6.52, 12.19], [-9.41, -5.43, 14.48], [-1.86, 5.45, 15.78], [-7.57, -6.54, 17.95], [-9.09, -5.27, 19.41], [-9.41, -3.26, 7.32], [-11.29, -2.17, 8.61], [-3.76, 8.7, 10.91], [-9.41, -3.26, 12.19], [-11.3, -2.17, 14.48], [-3.77, 8.7, 15.78], [-9.23, -3.17, 18.18], [-11.4, -2.46, 19.33], [-11.29, 0.0, 7.32], [-3.76, 10.87, 8.61], [-1.88, -1.09, 10.91], [-11.3, 0.0, 12.19], [-3.77, 10.87, 14.48], [-1.92, -1.09, 15.71], [-11.14, -0.2, 18.28], [-3.6, 10.89, 19.27], [-10.53, -3.66, 33.0], [-7.39, -0.4, 32.06], [-8.95, -2.03, 31.29], [-7.39, -0.4, 29.72], [-8.96, -2.03, 28.84], [-10.53, -3.66, 27.98], [-8.96, -2.03, 26.38], [-10.53, -3.68, 25.58], [-7.4, -0.4, 24.67], [-10.6, -3.73, 23.09], [-11.14, -1.49, 22.24], [-8.98, -2.05, 22.95], [-5.82, 1.23, 33.0], [-2.68, 4.49, 32.06], [-4.25, 2.86, 31.29], [-2.68, 4.49, 29.72], [-4.25, 2.86, 28.84], [-5.82, 1.23, 27.98], [-4.25, 2.85, 26.39], [-5.82, 1.22, 25.61], [-2.68, 4.47, 24.67], [-5.82, 1.13, 23.19], [-6.46, 3.37, 22.28], [-4.25, 2.82, 22.76], [-6.76, -2.57, 33.0], [-3.62, 0.68, 32.06], [-5.19, -0.94, 31.29], [-3.62, 0.68, 29.72], [-5.19, -0.95, 28.84], [-6.76, -2.58, 27.98], [-5.2, -0.96, 26.38], [-6.75, -2.59, 25.55], [-3.63, 0.68, 24.67], [-6.66, -2.59, 23.06], [-7.43, -0.39, 22.22], [-5.25, -0.97, 21.9], [-7.7, -6.38, 33.0], [-4.56, -3.12, 32.06], [-6.13, -4.74, 31.29], [-4.57, -3.12, 29.72], [-6.13, -4.75, 28.84], [-7.7, -6.38, 27.98], [-6.13, -4.74, 26.39], [-7.7, -6.38, 25.59], [-4.58, -3.12, 24.66], [-7.67, -6.34, 23.1], [-8.36, -4.17, 22.23], [-6.19, -4.74, 21.96], [-2.05, 2.32, 33.0], [-8.33, -4.21, 32.06], [-9.9, -5.83, 31.29], [-8.33, -4.21, 29.72], [-9.9, -5.84, 28.84], [-2.05, 2.31, 27.98], [-9.91, -5.85, 26.39], [-2.05, 2.31, 25.58], [-8.34, -4.22, 24.65], [-2.01, 2.34, 23.19], [-2.69, 4.4, 22.08], [-9.87, -5.84, 22.19], [-2.99, -1.49, 33.0], [-9.27, -8.01, 32.06], [-1.42, 0.15, 31.29], [-9.27, -8.01, 29.72], [-1.43, 0.14, 28.84], [-3.0, -1.49, 27.98], [-1.44, 0.12, 26.38], [-3.01, -1.51, 25.55], [-9.26, -8.01, 24.71], [-3.1, -1.6, 23.07], [-3.66, 0.64, 22.22], [-1.41, 0.13, 22.85], [-7.7, 7.75, 33.0], [-4.56, 11.01, 32.06], [-6.13, 9.39, 31.29], [-4.57, 11.01, 29.72], [-6.13, 9.38, 28.84], [-7.7, 7.75, 27.98], [-6.15, 9.38, 26.39], [-7.71, 7.76, 25.55], [-4.57, 11.0, 24.68], [-7.74, 7.88, 23.01], [-4.61, -3.13, 21.75], [-6.13, 9.37, 21.86], [-12.41, 2.86, 33.0], [-9.27, 6.12, 32.06], [-10.84, 4.5, 31.29], [-9.27, 6.12, 29.72], [-10.84, 4.49, 28.84], [-12.41, 2.86, 27.98], [-10.84, 4.48, 26.39], [-12.4, 2.85, 25.58], [-9.28, 6.14, 24.64], [-12.31, 2.83, 23.09], [-9.23, -8.02, 22.26], [-10.79, 4.53, 22.07], [-3.94, 8.84, 33.0], [-10.21, 2.32, 32.06], [-11.78, 0.69, 31.29], [-10.21, 2.31, 29.72], [-11.78, 0.68, 28.84], [-3.94, 8.84, 27.98], [-11.78, 0.68, 26.39], [-3.94, 8.83, 25.59], [-10.21, 2.33, 24.66], [-3.95, 8.82, 23.11], [-4.56, 11.02, 22.22], [-11.76, 0.68, 21.91], [-4.88, 5.03, 33.0], [-11.15, -1.49, 32.06], [-3.31, 6.67, 31.29], [-11.16, -1.49, 29.72], [-3.31, 6.66, 28.84], [-4.88, 5.03, 27.98], [-3.31, 6.65, 26.39], [-4.86, 5.03, 25.58], [-11.16, -1.5, 24.69], [-4.82, 5.04, 23.17], [-5.52, 7.16, 22.22], [-3.32, 6.64, 21.9], [-8.64, 3.95, 33.0], [-5.5, 7.21, 32.06], [-7.07, 5.58, 31.29], [-5.51, 7.21, 29.72], [-7.07, 5.57, 28.84], [-8.64, 3.94, 27.98], [-7.08, 5.58, 26.38], [-8.65, 3.95, 25.58], [-5.52, 7.21, 24.68], [-8.7, 3.97, 23.16], [-9.23, 6.15, 22.18], [-7.09, 5.6, 22.87], [-9.58, 0.14, 33.0], [-6.45, 3.4, 32.06], [-8.01, 1.78, 31.29], [-6.45, 3.4, 29.72], [-8.02, 1.77, 28.84], [-9.59, 0.14, 27.98], [-8.03, 1.78, 26.38], [-9.59, 0.15, 25.57], [-6.45, 3.39, 24.72], [-9.68, 0.19, 23.15], [-10.16, 2.35, 22.03], [-8.05, 1.77, 22.83]], "relaxed_positions_A": [[-7.53, 6.52, 7.32], [-5.64, -5.43, 8.61], [-7.53, -4.35, 10.91], [-7.53, 6.52, 12.19], [-5.65, -5.43, 14.48], [-7.54, -4.35, 15.78], [-7.55, 6.54, 17.92], [-5.66, -5.73, 19.3], [-5.64, -3.26, 7.32], [-7.53, -2.17, 8.61], [-9.41, -1.09, 10.91], [-5.65, -3.26, 12.19], [-7.53, -2.17, 14.48], [-9.4, -1.09, 15.75], [-5.23, -3.39, 18.79], [-7.18, -2.41, 19.81], [-7.53, 0.0, 7.32], [-9.41, 1.09, 8.61], [-11.3, 2.17, 10.91], [-7.53, 0.0, 12.19], [-9.41, 1.09, 14.48], [-11.3, 2.17, 15.78], [-7.41, -0.09, 18.88], [-9.53, 0.13, 20.13], [-5.64, 9.79, 7.32], [-3.76, -2.17, 8.61], [-5.65, -1.09, 10.91], [-5.65, 9.78, 12.19], [-3.77, -2.17, 14.48], [-5.63, -1.09, 15.76], [-5.67, 10.04, 18.17], [-2.85, -1.53, 19.94], [-3.76, 0.0, 7.32], [-5.64, 1.09, 8.61], [-7.53, 2.17, 10.91], [-3.77, 0.0, 12.19], [-5.65, 1.09, 14.48], [-7.54, 2.18, 15.77], [-2.48, 0.48, 18.58], [-5.71, 1.29, 19.99], [-5.64, 3.26, 7.32], [-7.53, 4.35, 8.61], [-9.41, 5.44, 10.91], [-5.65, 3.26, 12.19], [-7.53, 4.35, 14.48], [-9.41, 5.44, 15.76], [-6.45, 3.45, 18.94], [-8.5, 4.1, 20.17], [-13.17, 3.26, 7.32], [-1.88, 1.09, 8.61], [-3.76, 2.17, 10.91], [0.0, 0.0, 12.19], [-1.88, 1.09, 14.48], [-3.77, 2.18, 15.77], [-0.11, -0.06, 17.89], [-1.93, 2.1, 20.28], [-1.88, 3.26, 7.32], [-3.76, 4.35, 8.61], [-5.65, 5.44, 10.91], [-1.88, 3.26, 12.19], [-3.77, 4.35, 14.48], [-5.64, 5.42, 15.75], [-2.02, 4.12, 19.05], [-4.83, 4.89, 20.08], [-3.76, 6.52, 7.32], [-5.64, 7.61, 8.61], [-7.53, 8.7, 10.91], [-3.77, 6.52, 12.19], [-5.65, 7.61, 14.48], [-7.54, 8.58, 15.88], [-4.11, 6.46, 18.28], [-5.93, 7.84, 19.25], [-9.41, 3.26, 7.32], [-11.29, 4.35, 8.61], [-9.41, -7.61, 10.91], [-9.41, 3.26, 12.19], [-11.3, 4.35, 14.48], [-9.43, -7.62, 15.78], [-10.13, 2.86, 18.99], [-11.85, 4.51, 19.4], [-7.53, -6.52, 7.32], [-9.41, -5.43, 8.61], [-1.88, 5.44, 10.91], [-7.53, -6.52, 12.19], [-9.41, -5.43, 14.48], [-1.86, 5.45, 15.78], [-7.6, -6.55, 17.92], [-9.08, -5.27, 19.42], [-9.41, -3.26, 7.32], [-11.29, -2.17, 8.61], [-3.76, 8.7, 10.91], [-9.41, -3.26, 12.19], [-11.3, -2.17, 14.48], [-3.77, 8.69, 15.78], [-9.2, -3.1, 18.28], [-11.4, -2.46, 19.36], [-11.29, 0.0, 7.32], [-3.76, 10.87, 8.61], [-1.88, -1.09, 10.91], [-11.3, 0.0, 12.19], [-3.77, 10.87, 14.48], [-1.92, -1.09, 15.71], [-11.15, -0.22, 18.28], [-3.62, 10.84, 19.3], [-10.53, -3.67, 32.9], [-7.39, -0.41, 31.95], [-8.96, -2.03, 31.18], [-7.4, -0.41, 29.61], [-8.96, -2.04, 28.73], [-10.53, -3.67, 27.88], [-8.96, -2.05, 26.31], [-10.55, -3.69, 25.54], [-7.4, -0.41, 24.68], [-10.59, -3.71, 23.08], [-11.14, -1.48, 22.28], [-8.98, -2.04, 22.72], [-5.83, 1.22, 32.9], [-2.69, 4.48, 31.95], [-4.25, 2.86, 31.18], [-2.69, 4.48, 29.61], [-4.26, 2.85, 28.73], [-5.83, 1.22, 27.88], [-4.25, 2.84, 26.32], [-5.82, 1.2, 25.57], [-2.68, 4.46, 24.68], [-5.83, 1.15, 23.22], [-6.47, 3.36, 22.3], [-4.25, 2.81, 22.71], [-6.77, -2.58, 32.9], [-3.63, 0.68, 31.95], [-5.2, -0.95, 31.18], [-3.63, 0.68, 29.61], [-5.2, -0.95, 28.73], [-6.77, -2.58, 27.88], [-5.19, -0.96, 26.32], [-6.74, -2.59, 25.53], [-3.63, 0.67, 24.67], [-6.7, -2.58, 23.12], [-7.4, -0.39, 22.26], [-5.23, -0.96, 21.98], [-7.71, -6.38, 32.9], [-4.57, -3.13, 31.95], [-6.14, -4.75, 31.18], [-4.57, -3.13, 29.61], [-6.14, -4.76, 28.73], [-7.71, -6.39, 27.88], [-6.13, -4.75, 26.32], [-7.7, -6.37, 25.55], [-4.57, -3.13, 24.61], [-7.68, -6.32, 23.11], [-8.35, -4.17, 22.25], [-6.16, -4.72, 22.01], [-2.06, 2.31, 32.9], [-8.34, -4.21, 31.95], [-9.9, -5.84, 31.18], [-8.34, -4.21, 29.61], [-9.91, -5.85, 28.73], [-2.06, 2.31, 27.88], [-9.9, -5.85, 26.32], [-2.05, 2.29, 25.55], [-8.33, -4.21, 24.65], [-2.03, 2.27, 23.22], [-2.71, 4.39, 22.18], [-9.89, -5.85, 22.27], [-3.0, -1.49, 32.9], [-9.28, -8.02, 31.95], [-1.43, 0.14, 31.18], [-9.28, -8.02, 29.61], [-1.43, 0.13, 28.73], [-3.0, -1.5, 27.88], [-1.43, 0.12, 26.33], [-3.0, -1.52, 25.52], [-9.26, -8.01, 24.72], [-3.04, -1.54, 23.13], [-3.65, 0.66, 22.26], [-1.41, 0.13, 22.15], [-7.71, 7.75, 32.9], [-4.57, 11.0, 31.95], [-6.14, 9.38, 31.18], [-4.57, 11.0, 29.61], [-6.14, 9.37, 28.73], [-7.71, 7.74, 27.88], [-6.13, 9.37, 26.32], [-7.71, 7.78, 25.52], [-4.57, 10.99, 24.68], [-7.71, 7.81, 23.05], [-4.58, -3.09, 21.99], [-6.12, 9.34, 21.92], [-12.42, 2.85, 32.9], [-9.28, 6.11, 31.95], [-10.84, 4.49, 31.18], [-9.28, 6.11, 29.61], [-10.85, 4.48, 28.73], [-12.42, 2.85, 27.88], [-10.85, 4.49, 26.32], [-12.4, 2.84, 25.54], [-9.27, 6.13, 24.67], [-12.37, 2.84, 23.1], [-9.25, -8.02, 22.31], [-10.8, 4.52, 22.17], [-3.94, 8.83, 32.9], [-10.22, 2.31, 31.95], [-11.79, 0.68, 31.18], [-10.22, 2.31, 29.61], [-11.79, 0.68, 28.73], [-3.94, 8.83, 27.88], [-11.79, 0.67, 26.32], [-3.94, 8.82, 25.54], [-10.22, 2.32, 24.68], [-3.93, 8.81, 23.1], [-4.59, 11.02, 22.25], [-11.78, 0.7, 22.0], [-4.88, 5.03, 32.9], [-11.16, -1.5, 31.95], [-3.31, 6.66, 31.18], [-11.16, -1.5, 29.61], [-3.32, 6.65, 28.73], [-4.89, 5.02, 27.88], [-3.31, 6.65, 26.33], [-4.87, 5.03, 25.55], [-11.15, -1.5, 24.69], [-4.86, 5.04, 23.19], [-5.49, 7.13, 22.25], [-3.29, 6.64, 21.95], [-8.65, 3.94, 32.9], [-5.51, 7.2, 31.95], [-7.08, 5.58, 31.18], [-5.51, 7.2, 29.61], [-7.08, 5.57, 28.73], [-8.65, 3.94, 27.88], [-7.08, 5.59, 26.32], [-8.65, 3.95, 25.56], [-5.51, 7.19, 24.67], [-8.63, 3.96, 23.21], [-9.24, 6.13, 22.24], [-7.08, 5.57, 22.27], [-9.59, 0.14, 32.9], [-6.45, 3.4, 31.95], [-8.02, 1.77, 31.18], [-6.46, 3.39, 29.61], [-8.02, 1.76, 28.73], [-9.59, 0.13, 27.88], [-8.02, 1.77, 26.32], [-9.59, 0.15, 25.56], [-6.45, 3.38, 24.71], [-9.64, 0.18, 23.19], [-10.14, 2.33, 22.16], [-8.02, 1.76, 22.54]], "largest_force_eV_per_A": 0.073}, "notes_on_the_results": {"warnings": ["As has few states at its Fermi level, which its faces, strain or doping can therefore move, and it's calculated without spin–orbit coupling.", "The joined cell has rearranged, moving an atom of As in As by 1.5 Å and an atom of H in PrH₂ by 1.2 Å, and another search could end elsewhere."]}, "run_times": ["structure search with the learned potential PET-MAD and D3 (248 atoms): 640 s on 16 vCPUs (AMD EPYC).", "r²SCAN+rVV10 relaxation of a slab in our DFT code, 3 runs (104 to 248 atoms): 109 to 760 s each on 16 vCPUs (AMD EPYC).", "r²SCAN+rVV10 single point of a slab in our DFT code (248 atoms): 557 s on 60 vCPUs (Intel Xeon).", "r²SCAN+rVV10 single point of a slab in our DFT code, 2 runs (104 to 144 atoms): 66 to 326 s each on 16 vCPUs (AMD EPYC)."]}